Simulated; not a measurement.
{"formula": "CaAuGaAl", "space_group": "Cmc2_1", "property": "relaxed structure and formation energy", "method": {"name": "r²SCAN", "program": "our DFT code", "known_error": "On alloys and other crystals with few anions or none in our tests, it missed measured formation enthalpies by 0.05 eV per atom and volumes by 1.5% on average. Its competing phases and elements may have used any of our builds. Put on one zero, their energies agreed within 0.13 meV per atom in nine of ten, but about one magnetic run in fifty ended in another state."}, "notes": ["A learned potential took the relaxation's first steps, and DFT finished it. No distortion of lower symmetry was looked for, except any that an order of spins or orbitals brings, so the crystal may be unstable against one.", "The values with spin–orbit coupling rest on a further run, with no atom moved. All the others leave it out. In our tests on six compounds, our DFT code and VASP differed by 0.01 eV per atom on average in the coupling's effect on the formation energy.", "The hull is built from a list of measured and predicted phases of these elements, in the same method. Most of those were relaxed by a learned potential and then loosely by DFT, which in a few left the potential's cell as it was.", "In our tests the cohesive energies of 22 transition metals missed by 0.4 eV per atom on average, and a compound carries its elements' errors in proportion.", "The states at the Fermi level are averaged over about 0.1 eV.", "The formation energy is relative to fcc Ca, fcc Au, α-Ga and fcc Al.", "Our list of phases has no other structure of this formula, so none was compared."], "values": {"formation_energy_eV_per_atom": -0.625, "energy_above_hull_meV_per_atom": 52, "cohesive_energy_eV_per_atom": 3.61, "band_gap_eV": 0.0, "states_at_fermi_level_per_eV_per_atom": 0.26, "unenhanced_sommerfeld_coefficient_mJ_per_K2_per_mol_of_atoms": 0.62, "density_g_per_cm3": 7.04, "volume_Å3_per_atom": 19.68, "magnetic_order": "none", "formation_energy_with_spin_orbit_eV_per_atom": -0.646, "band_gap_with_spin_orbit_eV": 0.0, "states_at_fermi_level_with_spin_orbit_per_eV_per_atom": 0.27, "dimensions_of_bonding": 3, "is_polar": true, "nearest_neighbours_Å": {"Au–Al": 2.67, "Ga–Al": 2.67, "Ca–Au": 2.98}, "neighbours": {"Ca": "3 Au (1 at 2.98 and 2 at 3.11 Å), 5 Ga (2 at 3.08, 1 at 3.33 and 2 at 3.35 Å), 5 Al (2 at 3.13, 1 at 3.20 and 2 at 3.41 Å) and 2 Ca at 3.82 Å [2 more Au at 3.68 to 3.70 Å]", "Au": "3 Al at 2.67 Å, 3 Ga (1 at 2.69 and 2 at 2.74 Å) and 3 Ca (1 at 2.98 and 2 at 3.11 Å)", "Ga": "2 Al at 2.67 and 2.82 Å, 3 Au (1 at 2.69 and 2 at 2.74 Å) and 5 Ca (2 at 3.08, 1 at 3.33 and 2 at 3.35 Å)", "Al": "2 Ga at 2.67 and 2.82 Å, 3 Au at 2.67 Å and 5 Ca (2 at 3.13, 1 at 3.20 and 2 at 3.41 Å) [2 more Ga at 3.39 Å]"}, "lowest_mixture_of_other_formulas": [{"formula": "CaAuGaAl2", "space_group": "I4mm", "share_of_atoms": 0.625, "formation_energy_eV_per_atom": -0.617, "structure_is_from": "OQMD"}, {"formula": "CaAuGa", "space_group": "Imm2", "share_of_atoms": 0.375, "formation_energy_eV_per_atom": -0.776, "structure_is_by_analogy": true}], "energy_above_that_mixture_meV_per_atom": 52}, "structure": {"cell": {"a": 4.43, "b": 10.329, "c": 6.881}, "sites": [["Ca", "4a", 0, 0.0799, 0], ["Au", "4a", 0, 0.2083, 0.4986], ["Ga", "4a", 0, 0.3747, 0.1975], ["Al", "4a", 0, 0.3628, 0.8104]], "relaxed_in": "r²SCAN", "before_relaxation": {"source": "a calculated one from the Open Quantum Materials Database", "space_group": "Cmc2_1", "cell": {"a": 4.477, "b": 10.397, "c": 6.915}, "sites": [["Ca", "4a", 0, 0.0807, 0], ["Au", "4a", 0, 0.2081, 0.4964], ["Ga", "4a", 0, 0.3777, 0.1964], ["Al", "4a", 0, 0.3629, 0.8079]]}}, "notes_on_the_results": {"notes": ["The CaAuGa in the mixture lies 7 meV per atom below a measured form, which is in space group Pnma (COD 1510615).", "No moments survive from a start with parallel spins."]}, "run_times": {"relaxation_and_ground_state": ["The learned potential PET-MAD, first guess at the structure, which DFT may not use (8 atoms): 15 s on 4 vCPUs (AMD EPYC).", "Our DFT code, r²SCAN single point, 4 runs (8 atoms): from 14 s (240 k-points, light settings) to 44 s (576 k-points) on 4 vCPUs (Intel Xeon), summing to 1.7 min.", "Our DFT code, r²SCAN relaxation, 2 runs (8 atoms, 5 steps): 10 s (576 k-points) and 15 s (240 k-points) on 16 vCPUs.", "Our DFT code, r²SCAN single point with band energies (8 atoms, 300 k-points, bands at 262 k-points): 22 s on 16 vCPUs (Intel Xeon).", "Our DFT code, r²SCAN single point with density of states (8 atoms, 144 k-points, 1,152-point k-mesh for the density of states): 19 s on 16 vCPUs (Intel Xeon).", "Our DFT code, r²SCAN+SOC single point with density of states (8 atoms, 144 k-points, 1,152-point k-mesh for the density of states): 55 s on 16 vCPUs (Intel Xeon).", "Together these used 40 vCPU-minutes."]}}